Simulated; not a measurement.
{"formula": "Sr3BiP", "space_group": "Pm-3m", "property": "band gap under pressure", "method": {"name": "r²SCAN+rVV10, from cells of slightly less and more volume with the shape and atoms relaxed, at 0 K", "program": "dft", "known_error": "In our tests of r²SCAN on nine mostly stiff crystals without moments, the gap's dE/d ln V was on average 1.0 eV from the measured one and its dE/dP 7 meV per GPa, though a soft crystal's error per GPa can be many times that."}, "notes": ["The remaining notes are on the crystal's structure and ground state.", "Without spin–orbit coupling, the gap in r²SCAN+rVV10 of a compound of Pb, Bi or Po can be far wider than the real one, as it is in PbTe and Bi₂Te₃.", "With spin–orbit coupling a gap in r²SCAN+rVV10 is usually too narrow, so it needn't be nearer the real one than the gap without."], "caution": "Some of these results are doubtful; see the notes after them.", "values": {"gap_slope_with_pressure_meV_per_GPa": 63.9, "gap_slope_with_log_volume_eV": -2.17, "least_direct_gap_slope_with_log_volume_eV": -2.17, "hydrostatic_bulk_modulus_GPa": 34.0}, "structure": {"cell": {"a": 5.73}, "sites": [["Sr", "3c", 0, 0.5, 0.5], ["Bi", "1a", 0, 0, 0], ["P", "1b", 0.5, 0.5, 0.5]], "relaxed_in": "r²SCAN+rVV10", "starting_structure": "a calculated one from the Materials Project"}, "ground_state": {"method": "r²SCAN+rVV10", "program": "dft", "energy_above_hull_meV_per_atom": 116, "band_gap_eV": 0.39, "band_gap_with_spin_orbit_eV": 0.0, "magnetic_order": "none"}, "notes_on_the_results": {"notes": ["With 1% less and more volume (steps of 0.01 in ln V), and the shape and atoms relaxed, the pressure changes by +0.35 and −0.33 GPa, which is a bulk modulus of 34.0 GPa.", "The r²SCAN+rVV10 gap changes by +22 meV when squeezed and by −22 meV when stretched, so dE/d ln V is −2.17 eV and dE/dP is 63.9 meV per GPa.", "The gap stays direct, so the least direct gap has nearly the same slope.", "Spin–orbit coupling closes the gap in r²SCAN+rVV10, so these values, which leave it out, may be far off.", "The remaining notes are on the crystal's structure and ground state.", "The crystal lies 116 meV per atom above another structure of this formula, one built by analogy with a form of Ca₃BiP, in space group Pnma."]}, "run_times": {"this_property": ["r²SCAN+rVV10 relaxation in a fixed cell, 3 runs (5 atoms, 256 k-points, 1 step): 10 s each on 4 vCPUs (Intel Xeon), summing to 30 s.", "r²SCAN+rVV10 single point with band energies, 3 runs (5 atoms, 128 k-points, bands at 26 k-points): 10 s each on 4 vCPUs (Intel Xeon), summing to 30 s.", "Together these used 4.0 vCPU-minutes."]}}